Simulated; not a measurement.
{"formula": "IrPtGe", "space_group": "F-43m", "property": "plasma frequency and Fermi velocity", "method": {"name": "r²SCAN", "program": "The DFT code and BoltzTraP2 26.3.1", "known_error": "In our tests on 28 metals, its plasma frequencies missed the measured ones by 13% in the median and were mostly too high, most of all in the magnets Fe and FeSn, at 1.7 and 2.6 times the measured."}, "notes": ["BoltzTraP2 interpolated the bands from 145 irreducible k-points. The sums over the Fermi surface are at 300 K, without spin–orbit coupling. The plasma frequency is Drude's, unscreened. All electrons are taken to have one mean free path λ, which isn't calculated. Correlations that make electrons heavier are left out."], "values": {"plasma_frequency_eV": 7.32, "rms_fermi_velocity_1e5_m_per_s": 10.4, "resistivity_times_mean_free_path_1e-16_ohm_m2": 9.68}, "structure": {"cell": {"a": 5.768}, "sites": [["Ir", "4a", 0, 0, 0], ["Pt", "4b", 0.5, 0.5, 0.5], ["Ge", "4c", 0.25, 0.25, 0.25]], "relaxed_in": "r²SCAN", "starting_structure": "a calculated one from the Open Quantum Materials Database"}, "ground_state": {"method": "r²SCAN", "program": "dft", "energy_above_hull_meV_per_atom": 50, "magnetic_order": "none"}, "notes_on_the_results": {"notes": ["On their own k-mesh, these sums have 0.30 states per eV and atom at the Fermi level."]}, "run_times": {"this_property": ["r²SCAN single point with band energies, 3 runs (3 atoms, 1,024 k-points): from 5 s (bands at 72 k-points) to 12 s (bands at 320 k-points) on 4 vCPUs (AMD EPYC), summing to 24 s.", "BoltzTraP2, band interpolation and Boltzmann transport, 2 runs (3 atoms, 3 bands): 8 s (72 irreducible k-points) and 8 s (145 irreducible k-points) on 4 vCPUs (AMD EPYC).", "Together these used 2.7 vCPU-minutes."]}}